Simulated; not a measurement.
{"formula": "Cs2Mn(SeO4)2·6H2O", "space_group": "P2_1/c", "property": "a calculation that gave no result", "of": {"calculation": "magnetocrystalline anisotropy", "settings": {"functional": "r2SCAN", "self-consistent": false}}, "method": {"name": "magnetocrystalline anisotropy, for the crystal as relaxed in r²SCAN+U (U = 1.7 eV on Mn)", "program": "dft"}, "notes": ["The remaining notes are on the crystal's structure and ground state.", "In our tests on oxides of divalent Mn or Ni, the gap in r²SCAN with a U was mostly too narrow, by up to 1.8 eV.", "r²SCAN+U can choose the wrong magnetic order, or give one to a crystal that really has none."], "caution": "The crystal's structure or ground state is in some doubt; see the notes after the results.", "structure": {"cell": {"a": 6.503, "b": 13.135, "c": 9.563, "beta": 106.27}, "sites": [["Cs", "4e", 0.3517, 0.1476, 0.6358], ["Mn", "2a", 0, 0, 0], ["H", "4e", 0.0141, 0.6837, 0.6546], ["H", "4e", 0.0753, 0.5983, 0.7743], ["H", "4e", 0.0956, 0.1299, 0.2397], ["H", "4e", 0.3176, 0.0979, 0.2121], ["H", "4e", 0.342, 0.5626, 0.4033], ["H", "4e", 0.3207, 0.6399, 0.5215], ["Se", "4e", 0.2597, 0.6431, 0.1002], ["O", "4e", 0.0074, 0.1113, 0.8273], ["O", "4e", 0.0402, 0.6844, 0.1372], ["O", "4e", 0.1656, 0.1123, 0.1647], ["O", "4e", 0.1997, 0.5711, 0.9538], ["O", "4e", 0.299, 0.5677, 0.4935], ["O", "4e", 0.4052, 0.5747, 0.2378], ["O", "4e", 0.4056, 0.7409, 0.0776]], "relaxed_in": "r²SCAN+U (U = 1.7 eV on Mn)", "starting_structure": "a measured one from the Crystallography Open Database"}, "ground_state": {"method": "r²SCAN+U", "program": "dft", "energy_above_hull_meV_per_atom": 0, "magnetic_order": "ferromagnetic", "kind_of_order_is_decided_in_this_method": false}, "notes_on_the_results": {"notes": ["The anisotropy is not settled, since second variation comes out unstable, and self-consistent runs alone aren't made for an order of so low a symmetry. The finest k-mesh has 12 points, with a smearing of 0.05 eV. An unstable response may be the method's fault, or the calculated collinear order may be no minimum.", "The remaining notes are on the crystal's structure and ground state.", "The magnetic order is undecided, since the lowest states are too close to rank with confidence."]}, "run_times": {"this_calculation": ["r²SCAN single point with force-theorem magnetic anisotropy, stopped by an error, 3 runs (62 atoms, 12 k-points, spin-polarised): 1.9 to 3.0 min each on 16 vCPUs (AMD EPYC), summing to 7.5 min.", "r²SCAN single point (62 atoms, 12 k-points, spin-polarised): 42 s on 16 vCPUs (AMD EPYC).", "pymatgen, Ewald sums of magnetic dipoles: 1 s on 4 vCPUs (AMD EPYC).", "Together these used 2.2 vCPU-hours."]}}